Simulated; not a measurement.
{"formula": "GaPoBr", "space_group": "P2_1/c", "property": "point defect", "of": {"defect": "F on Br's site"}, "method": {"name": "r²SCAN+rVV10 supercell at one k-point, searched from several starting structures in PBEsol, corrected for its size, and set against HSE06's band edges", "program": "VASP 6.6.1, with our DFT code for the band edges and the permittivity, and pydefect 0.10.1 for the correction", "known_error": "This sort of defect wasn't checked systematically, but donors' levels deeper than 0.1 eV were 0.4 eV from measured ones on average, and anion vacancies' 0.6 eV; formation energies were 0.5 eV off for Schottky and Frenkel pairs, nearly all in halides, and a like calculation of neutral oxygen vacancies was 0.8 eV off."}, "notes": ["Charges from +2 to −2 were calculated, in a supercell of 48 atoms whose images lie 11.0 Å apart. There, at one mean-value k-point, away from Γ, VASP relaxed 16 defect structures with PBEsol, and then, with r²SCAN+rVV10, the best at each charge that the defect held. A relaxation stops, often at its first step in the second functional, once it is predicted to gain under 4 meV more in the first or 8 meV in the second, and that gain is counted. One that runs out of steps may have up to 50 meV left. The size correction (after Kumagai and Oba) uses a static permittivity of 6.0 to 12.3 by axis.", "An electron that might trap itself beside it wasn't sought. Only the nearest neighbours are listed, so longer bonds may be left out.", "The remaining notes are on the crystal's structure and ground state.", "Nearly all the compounds of Po from which the hull is built are copies of like elements' compounds, so a missing competing phase is likelier than usual.", "Without spin–orbit coupling, the gap in r²SCAN+rVV10 of a compound of Pb, Bi or Po can be far wider than the real one, as it is in PbTe and Bi₂Te₃.", "With spin–orbit coupling a gap in r²SCAN+rVV10 is usually too narrow, so it needn't be nearer the real one than the gap without."], "caution": "Some of these results are doubtful; see the notes after them.", "values": {"stable_charges": null, "transition_levels": null, "formation_energy_with_fermi_level_at_valence_band_top_eV": null, "formation_energy_with_fermi_level_in_mid_gap_eV": null}, "structure": {"cell": {"a": 7.424, "b": 7.317, "c": 8.154, "beta": 117.71}, "sites": [["Ga", "4e", 0.0341, 0.1999, 0.3983], ["Po", "4e", 0.2063, 0.6379, 0.9322], ["Br", "4e", 0.3195, 0.1153, 0.0833]], "relaxed_in": "r²SCAN+rVV10", "starting_structure": "a guess, made by putting other elements into another crystal's structure, with its cell estimated from like compounds, by learned potentials and a fit to DFT's volumes"}, "ground_state": {"method": "r²SCAN+rVV10", "program": "our DFT code", "energy_above_hull_meV_per_atom": 20, "magnetic_order": "none"}, "notes_on_the_results": {"notes": ["The band edges are HSE06's, by our DFT code, 2.2 eV apart. Aligned by the mean electrostatic potential, HSE06's valence-band top lies 0.22 eV below r²SCAN+rVV10's, and its conduction-band bottom 0.18 eV above r²SCAN+rVV10's, whose gap is 1.79 eV with the supercell's settings. These values leave out spin–orbit coupling, which narrows the ground state's gap by 0.56 eV. Unless it is said below, a deep level stays put while those edges move, so its depth changes by that edge's shift.", "The defect's levels aren't settled, since at a charge of +2 the whole cell rearranged. Started from the same rearrangement, the perfect supercell gains nothing that matters in PBEsol, so the rearrangement is the defect's own, and reaches too far for this cell.", "The study goes on without counting those runs of the defect, so none of the numbers below is settled. That leaves no calculated state at a charge of +2, though one there may be stable. It may lie far lower, so any formation energy below may be far too high, and any charge beyond those that were calculated is a guess. The states that are counted give no level in the gap.", "At a charge of 0, it has 1 Ga at 1.81 Å, where Br had 1 Ga at 2.37 Å, and lies 0.6 Å off the site.", "Formation energy, not settled: 0.65 eV with the Fermi level in mid-gap (0.65 eV at the valence-band top and 0.65 eV at the conduction-band bottom), under the conditions of growth that favour the defect most, with chemical potentials, counted from the elements at 0 K, of −3.73 eV for F and −1.10 eV for Br, in equilibrium with elemental Po, solid Ga₃Po₃Br (structure by analogy) and solid GaF₃ from the Materials Project.", "At a charge of +2 at least one starting structure didn't settle, or rearranged the whole cell, and is left out.", "These further numbers aren't settled. A state at a charge of +2 isn't counted, since the whole cell rearranged. If it is counted, then by r²SCAN+rVV10's own states, at +2, 0 and −2, the uncounted state at a charge of +2 misses being stable by 1.86 eV.", "The remaining notes are on the crystal's structure and ground state.", "The crystal lies 20 meV per atom above another structure of this formula, one built by analogy with a form of GaTeCl, in space group Pnnm."]}, "run_times": {"this_property": ["Our DFT code, r²SCAN single point (12 atoms, 30 k-points): 18 s on 4 vCPUs (Intel Xeon).", "Our DFT code, r²SCAN single point (12 atoms, 5×5×5 k-mesh): 14 s on 16 vCPUs (Intel Xeon).", "Our DFT code, r²SCAN single point with band energies (12 atoms, 30 k-points, bands at 85 k-points): 25 s on 16 vCPUs (Intel Xeon).", "Our DFT code, r²SCAN single point with band energies, 3 runs (12 atoms): from 23 s (30 k-points, bands at 10 k-points) to 44 s (48 k-points, bands at 4 k-points) on 4 vCPUs (Intel Xeon), summing to 1.7 min.", "Our DFT code, HSE06 single point with band energies (12 atoms, 30 k-points, bands at 2 k-points): 3.3 min on 16 vCPUs (Intel Xeon).", "Our DFT code, r²SCAN DFPT Γ-point phonons, permittivity and Born charges with their ground state (12 atoms, 36 k-points, 360-point k-mesh for the field's response in a reduced basis): 26 min on 16 vCPUs (Intel Xeon).", "pydefect, finite-size charge corrections, 18 runs: 1 to 3 s each on 4 vCPUs, summing to 42 s.", "Its runs, timed or not, include those on the perfect crystal, and any on an element, but not those behind its hull of competing phases."]}}